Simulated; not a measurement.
{"fragment": "Al(hfac)Cl2", "formula": "AlC5HO2Cl2F6", "abbreviations": {"hfac": "hexafluoroacetylacetonate, C5HO2F6"}, "face": "η₂-CuAl(001)", "about": "Part of a network of reactions for the thermal atomic layer deposition of CuAl on itself. The slab was cut from the crystal at rev-vdW-DF2's lattice (a = 12.064, b = 4.085, c = 6.914 Å), and is 11.3 Å thick, with its lowest 70% of atoms held and Al and Cu outermost. That cell is monoclinic, with β = 124.9°. In rev-vdW-DF2 it had the lowest surface energy of 43 endings of 6 low-index faces that aren't polar, each in its smallest cell, at chemical potentials midway between those of the film's equilibria with its two neighbouring solids. In rev-vdW-DF2's tests of this slab with Cl, CO and an adatom, a finer k-mesh than the energies' moved an energy of adsorption by up to 0.02 eV (1.6%), a wider cell (where the site was the same) by 0.01 eV (1.1%), and more held layers by 0.05 eV (3.6%), where the percentages are of those energies' mean size. The film is taken to be this form of the crystal, though it may grow in another, or be amorphous.", "method": "Plane-wave PAW DFT. rev-vdW-DF2 made the structures and vibrations, from starts that learned potentials proposed, and r²SCAN+rVV10, optB88-vdW and RPBE are single points on those structures. optB88-vdW is close kin to rev-vdW-DF2, so their agreement shows little, and RPBE has no dispersion, so it binds large fragments too weakly. A star marks what is adsorbed. Each fragment is alone in its cell on a clean face, where a film that grows is crowded and rough. Energies are electronic, with no zero-point energy unless they say so. The slab is Al72Cu66, with its lowest 96 atoms held, in a cell of 1.48 nm² by 30 Å, with a dipole correction. Its k-mesh is 2×2 shifted for structures and 3×3 shifted for energies, which are extrapolated from a Gaussian smearing of 0.2 eV. Each energy had a search for lower electronic states. rev-vdW-DF2's also tested for a magnet, and the other methods have spin only where it found one. Free molecules and solids were relaxed in rev-vdW-DF2 too, in cells and meshes of their own, and each method has one cutoff for them and the slab. Atoms count as bonded within 1.22 times the sum of their covalent radii plus 0.1 Å, and hollows of different stacking aren't told apart. Wavenumbers are with the slab held still, so by the reduced mass the stretch of a bond to one of its atoms is too low, by up to about half where that atom is much the lighter.", "search": "The learned potential PET-MAD relaxed 112 starts, which were made by docking it at random sites. It then tried 96 changes to the lowest. Another learned potential relaxed 144 more starts. DFT relaxed 4 of the proposed structures.", "known_errors": ["Against 9 binding energies of H, O and small molecules on Ru, Rh and Ir, derived from measurements, the mean absolute error was 0.33 eV (29% of the mean size) in rev-vdW-DF2, 0.49 (43%) in r²SCAN+rVV10, 0.33 (29%) in optB88-vdW and 0.29 (25%) in RPBE. In rev-vdW-DF2, all of them were too strong. RPBE's error is mostly that of NH₃ and two alkanes, which it binds too weakly or not at all. In rev-vdW-DF2, 7 differences between them of over 0.2 eV (0.61 on average) were 25% off, and 100% had the right sign. So rev-vdW-DF2 missed our pass mark (0.2 eV and 25%, with differences under 50% off and 85% right in sign). Trends between faces are barely tested. No measured case had a halogen, a precursor or a large ligand, or was on Mo or a compound.", "In all 26 whole reactions that were checked against tabulated enthalpies (of metal halides, carbonyls and RuO₄), all four methods put the way from the gaseous precursor to the film too far uphill, by a mean 1.6 to 1.9 eV a molecule (47% to 57% of the mean size). Their spread doesn't show this error, and how it's shared among the steps is unknown.", "A random 75 early fragments were searched again, about three times as hard and from another seed. In rev-vdW-DF2 that found a state over 0.1 eV lower (3% of a mean formation energy) in 6 of them, by at most 0.8 eV. The larger ones among them had had about 50 to 65 starts on PET-MAD, where later ones have 112."], "first_starts_that_became_something_else_on_PET-MAD": {"Al(hfac)Cl* + Cl*": 17, "Al(CF2C(O)CHC(CF3)O)Cl2* + F*": 16, "Al(CF2C(O)CHC(CF3)O)Cl* + Cl* + F*": 9, "Al(CF2C(O)CHC(CF)O)Cl2* + 3 F*": 1, "others": 5}, "adsorption_energy_eV": {"reaction": "Al(hfac)Cl2(g) → Al(hfac)Cl2*", "rev-vdW-DF2": -3.14, "r²SCAN+rVV10": -3.35, "optB88-vdW": -3.42, "RPBE": -1.1, "range": "2.32 eV, 84% of their mean size (0.28 eV without RPBE)", "signs": "agree"}, "formation_energy_eV": {"reaction": "Al(solid) + 2 HCl(g) + 2 H2O(g) + 5 CH4(g) + 6 HF(g) → Al(hfac)Cl2* + 15.5 H2(g)", "rev-vdW-DF2": 2.65, "r²SCAN+rVV10": 3.02, "optB88-vdW": 1.82, "RPBE": 6.6, "range": "4.78 eV, 136% of their mean size (1.20 eV without RPBE)", "signs": "agree"}, "desorption": {"about": "Whole, by detailed balance with an ideal gas, assuming that every collision sticks with no barrier, on 15 sites a nm². It may react sooner. The adsorbate's atoms vibrate harmonically on a rigid slab, with imaginary modes and those under 50 cm⁻¹ raised to that, which understates the entropy of what is loosely bound.", "°C": [200, 300, 400], "rev-vdW-DF2_zero_point_change_on_adsorbing_eV": -0.05, "free_energy_of_adsorption_at_10_Pa_eV": {"rev-vdW-DF2": [-1.66, -1.35, -1.05], "r²SCAN+rVV10": [-1.87, -1.56, -1.26], "optB88-vdW": [-1.94, -1.63, -1.33], "RPBE": [0.38, 0.69, 0.99]}, "log10_rate_constant_per_s": {"rev-vdW-DF2": [-14.0, -8.3, -4.3], "r²SCAN+rVV10": [-16.3, -10.1, -5.8], "optB88-vdW": [-17.0, -10.7, -6.4], "RPBE": [7.7, 9.7, 11.0], "range": [24.7, 20.4, 17.4], "range_without_RPBE": [3.0, 2.4, 2.1]}}, "in_rev-vdW-DF2": {"bonded": "Al to 1 Al and 1 Cu; Cl to 1 Al; O to 1 Al (×2); C to 1 Al", "bonds_to_the_slab_Å": {"Al1–Cu(s)": [2.69], "Al1–Al(s)": [2.8], "Cl3–Al(s)": [2.25], "O4–Al(s)": [1.84], "C5–Al(s)": [2.18], "O9–Al(s)": [1.91]}, "own_bonds_Å": {"Al1–Cl2": 2.12, "Al1–Cl3": 2.56, "Al1–O4": 1.94, "O4–C5": 1.45, "C5–C6": 1.48, "C6–C8": 1.34, "Al1–O9": 1.91, "C8–O9": 1.4, "C8–C10": 1.51, "C10–F11": 1.37, "C10–F12": 1.35, "C10–F13": 1.35, "C5–C14": 1.53, "C14–F15": 1.37, "C14–F16": 1.36, "C14–F17": 1.35}, "bader_charge_e": -2.14, "bader_charges_e": {"Al1": 2.14, "Cl2": -0.79, "Cl3": -0.85, "O4": -1.42, "C5": 0.02, "C6": -0.0, "C8": 0.45, "O9": -1.43, "C10": 1.74, "F11": -0.64, "F12": -0.61, "F13": -0.63, "C14": 1.7, "F15": -0.67, "F16": -0.64, "F17": -0.62}, "work_function_eV": {"clean": 4.1, "with_it": 5.07}, "d_band_centre_of_the_bonded_atoms_when_clean_eV": -3.42, "largest_move_of_a_slab_atom_Å": 0.41, "wavenumbers_cm-1": "33 38 52 53 55 61 74 82 103 104 134 152 154 170 194 216 258 274 283 295 328 344 361 416 450 469 476 496 517 534 567 592 616 646 684 739 778 841 867 924 988 1036 1053 1085 1102 1134 1174 1261 1291 1638 3106", "poses_and_their_eV_above_it_on_the_structures_mesh": [["Al to 1 Al and 1 Cu; Cl to 1 Al; O to 1 Al (×2); C to 1 Al", 0.0], ["Al to 2 Al and 1 Cu; Cl to 1 Al; O to 1 Al (×2); C to 1 Al", 0.04]], "structure_Å": "Al1 0.00 0.00 2.08; Cl2 -0.66 -0.40 4.05; Cl3 -0.67 2.46 2.30; O4 0.87 -1.69 1.65; C5 2.18 -2.16 2.04; C6 2.93 -1.13 2.79; H7 3.71 -1.47 3.47; C8 2.71 0.19 2.72; O9 1.73 0.78 1.91; C10 3.40 1.19 3.62; F11 4.00 2.19 2.90; F12 2.52 1.79 4.44; F13 4.36 0.61 4.36; C14 2.02 -3.39 2.94; F15 1.32 -4.40 2.33; F16 3.24 -3.89 3.26; F17 1.37 -3.14 4.10; Al(s) 0.14 -1.84 -0.03; Cu(s) -1.82 -0.27 0.12; Al(s) -1.21 2.21 0.13; Al(s) 3.40 -2.61 0.29; Al(s) 2.31 1.20 0.14"}, "run_times": ["a search for a fragment's poses with the learned potential PET-MAD (155 atoms): 1,604 s on 16 vCPUs (AMD EPYC).", "relaxations with a learned potential, and not DFT (155 atoms): 40 s on one shared H100.", "rev-vdW-DF2 relaxation of a slab, 5 runs (138 to 155 atoms): 83 to 626 s each on 16 vCPUs (AMD EPYC, Intel Xeon).", "rev-vdW-DF2 single point on a slab, with a search for lower electronic states, 2 runs (138 atoms): 58 to 892 s each on 16 vCPUs (AMD EPYC, Intel Xeon).", "r²SCAN+rVV10 single point on a slab, with a search for lower electronic states, 2 runs (138 to 155 atoms): 311 to 368 s each on 16 vCPUs (AMD EPYC).", "optB88-vdW single point on a slab, with a search for lower electronic states, 2 runs (138 to 155 atoms): 190 to 238 s each on 16 vCPUs (Intel Xeon).", "RPBE single point on a slab, with a search for lower electronic states, 2 runs (138 to 155 atoms): 80 to 166 s each on 16 vCPUs (AMD EPYC, Intel Xeon).", "a run of the DFT code that needed more memory (155 atoms): 764 s on 16 vCPUs (AMD EPYC).", "rev-vdW-DF2 single point on a slab, with a search for lower electronic states (155 atoms): 423 s on 32 vCPUs (Intel Xeon).", "rev-vdW-DF2 force constants of an adsorbate by finite differences in the DFT code, 3 runs (155 atoms): 1,490 to 2,041 s each on 16 vCPUs (AMD EPYC)."]}